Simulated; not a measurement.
{"formula": "EuYbInS4", "space_group": "Pnma", "property": "orbital make-up of the electronic states", "method": {"name": "r²SCAN+rVV10, with Löwdin's projections of the states", "program": "our DFT code", "known_error": "In our tests on 61 crystals, our DFT code and VASP agreed within 0.05 eV on a centre and 1 point on a share nine times in ten, but another choice of orbitals often changes a share by 10 to 60% of itself, and typically moves a centre by 0.1 eV, or by 0.3 for an early metal's d and 0.7 for a metal's p."}, "notes": ["Our DFT code projects the states on free atoms' orbitals, made orthogonal by Löwdin's method, and our own script averages over energy, so counts and shares are approximate.", "A shell's centre is the mean energy of the middle 80% of its filled states, over all its element's atoms, and its marks are the means around their 10% and 90% points. Its count includes its share of the bonds, so a formally empty shell has one too.", "Energies are from the Fermi level, and states are counted down to −12 eV, or −17 for Eu 5d, Yb 5d, In 5s, In 5p and S 3p. A shell may have gaps between its marks, so its centre is a mean and needn't be a level. Weight in a distant band can pull a mark far out, and the centre too.", "Densities of states are of both spins, and are converged to about 5%, except beside narrow peaks and in dips. Those at the Fermi level are averaged over about 0.1 eV, so beside a steep edge they take in its tail.", "The rest of the states lies in shells that aren't named, such as most elements' outer s, or in no orbital, as between the atoms. Most metals' empty p shells aren't projected on, so their neighbours' counts and shares take in part of that weight.", "The d shells of Eu and Yb are wide enough to take in part of the neighbours' states, so their weight in the filled states and at the Fermi level can be too high.", "The remaining notes are on the crystal's structure and ground state.", "r²SCAN can make the volume of a compound of divalent Eu 5% too small. r²SCAN binds trivalent Yb too weakly, by about 0.6 eV for each Yb atom beyond its usual error, and divalent YbCl₂ by 0.4, in our tests against measurement. It also puts Yb's filled 4f levels too high, which narrows the gap of a compound of divalent Yb or closes it.", "r²SCAN+rVV10 can give a metal moments that are too large, or that the real one lacks, and can choose the wrong order."], "caution": "The crystal's structure or ground state is in some doubt; see the notes after the results.", "structure": {"cell": {"a": 13.907, "b": 8.055, "c": 6.593}, "sites": [["Eu", "4c", 0.2314, 0.25, 0.4949], ["Yb", "4a", 0, 0, 0], ["In", "4c", 0.4124, 0.25, 0.9175], ["S", "4c", 0.0706, 0.25, 0.761], ["S", "4c", 0.4146, 0.25, 0.2839], ["S", "8d", 0.1624, 0.5115, 0.24]], "relaxed_in": "r²SCAN+rVV10", "starting_structure": "a guess, made by putting other elements into another crystal's structure, and relaxing or resizing it with learned potentials"}, "values": {"filled_shells": {"Eu 5d": {"electrons_per_atom": 1.4, "centre_eV": null, "lower_mark_eV": null, "upper_mark_eV": -2.0}, "Eu 4f": {"electrons_per_atom": 6.6, "centre_eV": -0.53, "lower_mark_eV": -0.9, "upper_mark_eV": -0.2}, "Yb 5d": {"electrons_per_atom": 1.7, "centre_eV": null, "lower_mark_eV": null, "upper_mark_eV": -2.2}, "Yb 4f": {"electrons_per_atom": 13.4, "centre_eV": -1.19, "lower_mark_eV": -1.9, "upper_mark_eV": -0.6}, "In 5s": {"electrons_per_atom": 0.9, "centre_eV": -7.01, "lower_mark_eV": -13.1, "upper_mark_eV": -5.0}, "In 5p": {"electrons_per_atom": 1.5, "centre_eV": null, "lower_mark_eV": null, "upper_mark_eV": -2.7}, "S 3p": {"electrons_per_atom": 4.7, "centre_eV": -2.75, "lower_mark_eV": -4.5, "upper_mark_eV": -1.7}}, "states_at_the_fermi_level_per_eV_per_atom": 1.19, "mean_states_per_eV_per_atom_in_ranges_from_the_fermi_level": {"−1.5 to 0 eV": 1.83, "−0.3 to 0 eV": 0.53, "0 to 0.3 eV": 0.48, "0 to 1.5 eV": 0.095}, "shares_at_the_fermi_level_percent": {"Eu 4f": 48, "Yb 4f": 47, "S 3p": 4, "the rest": 1}, "states_at_the_fermi_level_per_eV_per_atom_of_its_element": {"Eu 5d": 0.033, "Eu 4f": 3.97, "Yb 5d": 0.018, "Yb 4f": 3.89, "In 5s": 0.009, "In 5p": 0.012, "S 3p": 0.087}}, "ground_state": {"method": "r²SCAN+rVV10", "program": "our DFT code", "energy_above_hull_meV_per_atom": 4, "magnetic_order": "ferrimagnetic"}, "notes_on_the_results": {"notes": ["Part of Eu 5d lies far down, among the s bands, which pull its lower mark down to −12.6 eV, and can pull its centre too, which comes out at −4.67 eV, so neither is given as a value.", "Part of Yb 5d lies far down, among the s bands, which pull its lower mark down to −12.7 eV, and can pull its centre too, which comes out at −5.40 eV, so neither is given as a value.", "Part of In 5p lies far down, among the s bands, which pull its lower mark down to −12.6 eV, and can pull its centre too, which comes out at −6.02 eV, so neither is given as a value.", "Within 1.5 eV of the Fermi level the density of states, per eV and atom and averaged over about 0.1 eV, is highest (4.57) at −1.30 eV. It stays above half of that from −1.43 to −1.18 eV. Within 1.5 eV of the Fermi level it is lowest (0.000) at +0.95 eV.", "These states are calculated without spin–orbit coupling, which would split Eu 4f, In 5p and Yb 4f.", "The remaining notes are on the crystal's structure and ground state.", "The ground state's Fermi level lies about 0.2 eV below a gap of about 1.5 eV, with 4 holes between them for every 28 atoms. r²SCAN puts europium's filled 4f states too high, which often closes a gap, and then makes its magnetic order unreliable. In that functional the crystal's electrons nearly fill whole bands, so the real one may well be a semiconductor."]}, "run_times": {"this_property": ["Our DFT code, r²SCAN+rVV10 single point with density of states, with its SCF unconverged (28 atoms, 90 k-points, 400-point k-mesh for the density of states, spin-polarised): 4.5 min on 16 vCPUs (AMD EPYC).", "Our DFT code, r²SCAN+rVV10 single point with density of states (28 atoms, 90 k-points, 400-point k-mesh for the density of states, spin-polarised): 36 min on 32 vCPUs (Intel Xeon).", "Together these used 20 vCPU-hours."]}}